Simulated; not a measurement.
{"formula": "TlScS2", "space_group": "R-3m", "property": "effective masses", "method": {"name": "r²SCAN without spin–orbit coupling or phonons, as the bare bands' conductivity masses, averaged over each edge's carriers at 300 K", "program": "The DFT code and BoltzTraP2 26.3.1", "known_error": "In our tests against HSE06 with spin–orbit coupling, r²SCAN's mean masses were 8% off for the electrons of 12 semiconductors and 13% off for the holes of nine, which were mostly too light."}, "notes": ["A carrier's mass is the harmonic mean over directions.", "The distance to the next band is the least at one k-point, among the states within 0.1 eV of the edge.", "Spin–orbit coupling on its heavy atoms can change the masses markedly.", "Coordinates of k are in the reciprocal axes of the conventional cell.", "The remaining notes are on the crystal's structure and ground state.", "With spin–orbit coupling a gap in r²SCAN is usually too narrow, so it needn't be nearer the real one than the gap without."], "caution": "The crystal's structure or ground state is in some doubt; see the notes after the results.", "values": {"electron_mass_mₑ": 0.81, "electron_masses_by_direction_mₑ": {"in the ab plane": 0.79, "along c": 0.86}, "electron_density_of_states_mass_mₑ": 1.7, "effective_density_of_conduction_states_at_300_K_per_cm3": 5.8e+19, "conduction_bottom_at": "zone-boundary point k = (0, 0.5, 1)", "distance_to_the_next_conduction_band_eV": 0.29, "hole_mass_mₑ": 0.36, "hole_masses_by_direction_mₑ": {"in the ab plane": 0.8, "along c": 0.17}, "hole_density_of_states_mass_mₑ": 0.47, "effective_density_of_valence_states_at_300_K_per_cm3": 8.1e+18, "valence_top_at": "zone-boundary point k = (0, 0, 1.5)", "distance_to_the_next_valence_band_eV": 0.9}, "structure": {"cell": {"a": 3.794, "c": 22.403}, "sites": [["Tl", "3a", 0, 0, 0], ["Sc", "3b", 0, 0, 0.5], ["S", "6c", 0, 0, 0.2296]], "relaxed_in": "r²SCAN", "starting_structure": "a calculated one from the Alexandria database"}, "ground_state": {"method": "r²SCAN", "program": "dft", "energy_above_hull_meV_per_atom": 0, "magnetic_order": "none"}, "notes_on_the_results": {"notes": ["The remaining notes are on the crystal's structure and ground state.", "Without spin–orbit coupling, a narrow gap in r²SCAN of a compound of Sb, Te, Hg or Tl can be too wide as well as too narrow."]}, "run_times": {"this_property": ["r²SCAN single point with band energies, 6 runs (4 atoms, 100 k-points): from 5 s (bands at 66 k-points) to 12 s (bands at 255 k-points) on 4 vCPUs (Intel Xeon), summing to 56 s.", "BoltzTraP2, band interpolation and Boltzmann transport (4 atoms, 3 bands, 630 irreducible k-points): 48 s on 4 vCPUs (AMD EPYC).", "Together these used 6.9 vCPU-minutes."]}}